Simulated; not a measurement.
{"formula": "MgSc2MoO6", "space_group": "P1", "property": "dielectric response", "method": {"name": "r²SCAN+U (U = 2.7 eV on Mo) finite displacements for the vibrations and the Born charges, by forces and Berry phases, and HSE06 perturbation theory for the electronic permittivity, at 0 K, in its magnetic order", "program": "dft", "known_error": "In our tests of this method on magnetic insulators in which HSE06 gave a value, most of them with a U, the electronic permittivity was typically 5% from the measured one (12 crystals, whose mean errors reached 10%), and the static one typically 7% (15, many measured at room temperature, whose mean errors reached 21%), but no tested crystal had a moment on a 4d or 5d metal."}, "notes": ["Perturbation theory here doesn't take r²SCAN with spin, so the electronic permittivity is HSE06's, on the same structure.", "The indices and the reflectance, at normal incidence, hold well below the gap and above the vibrations, and the polarisability is by Clausius and Mossotti's relation. A single permittivity is a mean over directions, and the single index and the reflectance follow from the mean electronic permittivity. The principal indices are listed lowest first, and the birefringence is their spread.", "Tensors have x along a and y in the plane of a and b, and a Born tensor is that of the atom at its site's listed position, with a row for each direction of the field. An element's sites are numbered in the structure's order.", "The listed frequencies are harmonic, at Γ and transverse, with each degenerate set given once. Stability away from Γ wasn't calculated.", "The static permittivity is for a cell that keeps its shape, so it leaves out any part from a piezoelectric strain.", "The remaining notes are on the crystal's structure and ground state.", "The gap in r²SCAN+U may be too narrow, but a U on Mo or W can also open a gap in a crystal that is really a metal.", "r²SCAN+U can choose the wrong magnetic order, or give one to a crystal that really has none."], "structure": {"cell": {"a": 5.254, "b": 5.256, "c": 5.57, "alpha": 117.36, "beta": 90.37, "gamma": 119.53}, "sites": [["Mg", "1a", 0, 0, 0], ["Sc", "1a", 0.2052, 0.4234, 0.6326], ["Sc", "1a", 0.7142, 0.4241, 0.1383], ["Mo", "1a", 0.5073, 0.0109, 0.5181], ["O", "1a", 0.1089, 0.505, 0.3098], ["O", "1a", 0.3007, 0.1933, 0.8045], ["O", "1a", 0.3989, 0.1902, 0.3172], ["O", "1a", 0.6018, 0.91, 0.8107], ["O", "1a", 0.7853, 0.9049, 0.3196], ["O", "1a", 0.8987, 0.5106, 0.8154]], "relaxed_in": "r²SCAN+U (U = 2.7 eV on Mo)", "starting_structure": "a calculated one from the Alexandria database"}, "values": {"static_permittivity": 16.0, "electronic_permittivity": 4.32, "ionic_permittivity": 11.7, "refractive_index": 2.08, "principal_refractive_indices": [2.025, 2.087, 2.121], "birefringence": 0.096, "reflectance_below_the_gap": 0.123, "electronic_polarisability_Å3_per_formula_unit": 14.2, "static_permittivity_tensor": [[16.7, -0.9, -0.8], [-0.9, 15.0, -1.5], [-0.8, -1.5, 16.2]], "electronic_permittivity_tensor": [[4.48, -0.06, -0.03], [-0.06, 4.33, -0.09], [-0.03, -0.09, 4.14]], "born_charges_e": [{"site": "Mg", "mean": 2.33, "tensor": [[2.36, 0.22, -0.06], [-0.24, 2.23, -0.06], [0, -0.04, 2.4]]}, {"site": "Sc1", "mean": 3.86, "tensor": [[4.39, -0.33, 0.04], [0.34, 4.32, -0.03], [-0.03, -0.13, 2.87]]}, {"site": "Sc2", "mean": 4.04, "tensor": [[3.89, -0.27, -0.04], [0.11, 3.76, -0.08], [0.01, -0.02, 4.48]]}, {"site": "Mo", "mean": 4.38, "tensor": [[4.82, -0.14, -0.24], [-0.77, 4.25, -0.42], [-0.29, -0.46, 4.06]]}, {"site": "O1", "mean": -2.43, "tensor": [[-2.56, -0.19, -0.87], [-0.2, -2.54, -0.21], [-0.98, -0.24, -2.18]]}, {"site": "O2", "mean": -2.43, "tensor": [[-2.97, 0.49, 0.13], [0.5, -1.92, 0.4], [0.17, 0.42, -2.41]]}, {"site": "O3", "mean": -2.5, "tensor": [[-2.52, 0.42, 0.1], [0.41, -2.8, 0.9], [0.04, 1.16, -2.18]]}, {"site": "O4", "mean": -2.41, "tensor": [[-1.8, 0.18, -0.35], [0.27, -2.96, 0.13], [-0.39, 0, -2.48]]}, {"site": "O5", "mean": -2.5, "tensor": [[-3.19, 0.23, 1.0], [0.13, -2.16, -0.43], [1.06, -0.48, -2.16]]}, {"site": "O6", "mean": -2.33, "tensor": [[-2.43, -0.61, 0.3], [-0.55, -2.18, -0.19], [0.41, -0.21, -2.39]]}], "infrared_active_frequencies_cm-1": [199, 233, 240, 263, 268, 277, 289, 299, 311, 319, 340, 354, 358, 371, 385, 414, 419, 445, 458, 463, 508, 519, 523, 552, 569, 607, 678], "permittivity_that_each_adds": [0.04, 0.1, 0.14, 0.48, 0.63, 0.6, 1.25, 0.12, 0.97, 1.27, 0.65, 0.23, 0.79, 0.1, 0.07, 0.89, 0.67, 1.15, 0.44, 0.43, 0.23, 0.05, 0.17, 0.06, 0.08, 0.01, 0.01], "other_optical_frequencies_cm-1": [], "highest_polar_longitudinal_frequency_cm-1": 758}, "ground_state": {"method": "r²SCAN+U", "program": "dft", "energy_above_hull_meV_per_atom": 53, "magnetic_order": "antiferromagnetic"}, "notes_on_the_results": {"notes": ["Of the 11.7 that the ions add to the mean permittivity, 1.27 comes from the vibration at 319 cm⁻¹ (kinetic energy 64% O, 20% Sc and 13% Mg), 1.25 from that at 289 cm⁻¹ (41% Sc, 31% O and 24% Mg) and 1.15 from that at 445 cm⁻¹ (89% O). The lowest vibration that adds 0.1 or more is at 233 cm⁻¹ (35% Sc, 33% O and 28% Mo), and adds 0.10. The polar vibrations' mean frequency, weighted by what each adds and taken over inverse squares, is 336 cm⁻¹.", "The lowest optical vibration's kinetic energy is 54% Sc, 31% Mo and 11% Mg, and the highest one's 100% O.", "For comparison, the crystal was relaxed again and calculated wholly in PBEsol, with a U of 4.38 eV on Mo. Its volume there is 0.9% smaller. Its gap on the k-mesh is then 1.76 eV. That gives a mean electronic permittivity of 4.89 and a static one of 16.9, with the lowest vibration at 197 cm⁻¹. That relaxation, and any run in PBEsol with phonons or Berry phases, count in this record's times, but not in its values."]}, "run_times": {"this_property": ["r²SCAN+U finite-difference Γ-point phonons with their ground state (20 atoms, 72 k-points, spin-polarised): 13 min on 16 vCPUs (AMD EPYC).", "r²SCAN+U single point with Berry-phase polarisation, 61 runs (20 atoms, 144 k-points, spin-polarised): 24 s to 1.8 min each on 16 vCPUs, summing to 42 min.", "HSE06 single point (20 atoms, 24 k-points, spin-polarised): 4.8 min on 16 vCPUs (Intel Xeon).", "HSE06 DFPT permittivity and Born charges with their ground state (20 atoms, 24 k-points, further k-points of its own for the field's response, spin-polarised): 3.1 min on 32 vCPUs (AMD EPYC).", "PBEsol+U single point, 4 runs (20 atoms, spin-polarised): from 16 s (24 k-points, light settings) to 51 s (48 k-points) on 4 vCPUs (Intel Xeon), summing to 2.1 min.", "PBEsol+U single point (20 atoms, 168 k-points, spin-polarised): 16 s on 16 vCPUs (AMD EPYC).", "PBEsol+U search for the lowest filling of the orbitals, 2 runs (20 atoms, 12 k-points, spin-polarised, light settings): 12 to 80 s each on 4 vCPUs (Intel Xeon).", "PBEsol+U relaxation (20 atoms, 48 k-points, spin-polarised, 8 steps): 24 s on 16 vCPUs (Intel Xeon).", "PBEsol+U single point with band energies, 2 runs (20 atoms, 168 k-points, spin-polarised): 21 s (bands at 38 k-points) and 48 s (bands at 154 k-points) on 16 vCPUs.", "PBEsol+U DFPT Γ-point phonons, permittivity and Born charges with their ground state (20 atoms, 72 k-points, further k-points of its own for the field's response, spin-polarised): 1.9 min on 16 vCPUs (AMD EPYC).", "Together these used 19 vCPU-hours."]}}